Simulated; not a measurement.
{"formula": "Mn2ZnGa", "space_group": "Pmmn", "property": "magnetic ground state among collinear orders", "method": {"name": "r²SCAN", "program": "dft", "known_error": "On metals of V to Ni other than oxides and halides in our tests, it told rightly whether a magnet has a net moment or is an antiferromagnet in 82 of 96, made strong magnets' net moments 14% too large on average, and gave moments to 13 of 22 that have no magnetic order. Its competing phases and elements may have used any of our builds. Put on one zero, their energies agreed within 0.13 meV per atom in nine of ten, but about one magnetic run in fifty ended in another state."}, "notes": ["The moments are spins alone, and a site's is that within a sphere whose radius is about 0.4 of its atom's shortest bond.", "Plain r²SCAN's moments in the antiferromagnetic metals that we tested were about right where the measured ones are large, but 1 to 2 μB too high where those are about 2 μB or less. Plain r²SCAN also gives moments, small or large, to many metals that have no magnetic order.", "r²SCAN's large moments on Mn made several metals' volumes over 5% too large in our tests."], "caution": "Some of these results are doubtful; see the notes after them.", "values": {"magnetic_order": "antiferromagnetic", "kind_of_order_is_decided_in_this_method": true, "net_moment_μB_per_formula_unit": 0.0, "site_moments_μB": {"Mn": [3.59, -3.59]}, "list_of_orders_from_another_structure_or_filling": [{"order": "parallel spins", "energy_meV_per_magnetic_atom": 0}, {"order": "spins opposed in half of the Mn–Mn pairs at 3.05 Å and half at 4.31 Å", "energy_meV_per_magnetic_atom": 4.3}, {"order": "spins opposed in 1/3 of the Mn–Mn pairs at 3.05 Å and 2/3 at 4.31 Å", "energy_meV_per_magnetic_atom": 69}, {"order": "spins opposed in 2/3 of the Mn–Mn pairs at 3.05 Å and 2/3 at 4.31 Å", "energy_meV_per_magnetic_atom": 70}, {"order": "spins opposed in all of the Mn–Mn pairs at 3.05 Å and none at 4.31 Å", "energy_meV_per_magnetic_atom": 71}]}, "structure": {"origin_choice": 2, "cell": {"a": 3.899, "b": 7.229, "c": 4.019}, "sites": [["Mn", "4e", 0.25, 0.5, 0.2455], ["Zn", "2a", 0.25, 0.25, 0.7407], ["Ga", "2b", 0.25, 0.75, 0.7313]], "relaxed_in": "r²SCAN", "starting_structure": "a calculated one from the Alexandria database"}, "ground_state": {"method": "r²SCAN", "program": "dft", "energy_above_hull_meV_per_atom": null}, "notes_on_the_results": {"notes": ["By their coarse meshes of k-points, the list's energies can be several meV off.", "The runs in the list of orders may have had another structure, spin state or filling of the orbitals than the ground state, so their energies needn't measure the coupling of its spins.", "The starting structure has space group Fm-3m with 4 atoms in the primitive cell.", "Spins are opposed in all of the Mn–Mn pairs at 2.77 Å and in none at 2.83 Å.", "This is the lowest state found from six collinear starts and from another calculation's result. The list's distances and energies, per Mn, are from rougher runs with fewer k-points, on the structure to which parallel spins first relaxed. The order that ends lowest has 2/3 at 3.05 Å and half at 4.31 Å opposed. With the two compared states relaxed and with the full k-points, this state lies 21 meV per Mn below parallel spins. The two may differ in their structure, moments or orbitals as well as their order, so that needn't be a coupling of the spins, and the lead may be smaller. The list leaves out further states.", "Parallel spins end 22 meV per Mn lower from a later start than from an earlier one, which may come from another structure, other moments or another filling of the orbitals.", "The search for the ground state also went on from the structure and moments of another calculation of this crystal, which had ended lower than its usual starts, and whose times aren't counted here. That calculation began from its own structure, in space group I4/mmm, which may have been a measured one."]}}